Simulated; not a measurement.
{"formula": "BeBr2", "space_group": "Ibam", "property": "relaxed structure and ground state", "method": {"name": "MS2", "program": "VASP 6.6.1", "in_general": "The crystal is relaxed with density functional theory in VASP, a plane-wave PAW code, using MS2, a meta-GGA functional, with spin. DFT starts from a learned potential's guess (PET-MAD or PET-OMat) where that lies near the starting structure, and from the starting structure too where the guess goes far. A few collinear magnetic orders are tried wherever a moment survives, and the relaxation keeps the starting symmetry unless such an order lowers it. All this is at 0 K, for perfectly ordered crystals, without zero-point energy, spin–orbit coupling, a Hubbard U or long-range dispersion forces. VASP gives the energies, forces and stresses, and our own optimiser moves the atoms and the cell, with the stress corrected for the finite cutoff. In our tests, runs on one structure settled in states up to 0.17 eV per atom apart, and volumes were up to 8% too small."}, "values": {"volume_Å3_per_atom": 30.42, "density_g_per_cm3": 3.07, "formation_energy_eV_per_atom": -1.085, "band_gap_eV": 6.05, "least_direct_gap_eV": 6.27, "magnetic_order": "none"}, "structure": {"cell": {"a": 5.971, "b": 10.944, "c": 5.586}, "sites": [["Be", "4a", 0, 0, 0.25], ["Br", "8j", 0.1986, 0.1084, 0]], "relaxed_in": "MS2", "starting_structure": "a measured one from the Crystallography Open Database", "before_relaxation": {"space_group": "Ibam", "cell": {"a": 5.569, "b": 10.405, "c": 5.543}, "sites": [["Be", "4a", 0, 0, 0.25], ["Br", "8j", 0.2142, 0.115, 0]]}}, "measured": ["Measured at an unlisted temperature: a = 5.569 Å, b = 10.405 Å and c = 5.543 Å (Zhurnal Neorganicheskoi Khimii 45, 1619, 2000; COD 1526850). The relaxed volume is 13.7% larger. In the measured cell, the relaxed fractional coordinates put every atom within 0.12 Å of its measured place."], "notes_on_the_results": {"notes": ["Relaxed BeBr₂: space group Ibam, 6 atoms in the primitive cell, 30.42 Å³ per atom, 3.07 g/cm³", "Neighbours: Be has 4 Br at 2.18 Å [BeBr₄ tetrahedron, angles 100 to 114°]. Br has 2 Be at 2.18 Å (80° apart). The shortest Be–Be distance is 2.79 Å.", "The strongest bonds, judged by their lengths, form chains, and the shortest contact between those is Br–Br at 4.22 Å.", "Formation energy: −1.085 eV per atom, from hcp Be (space group P6_3/mmc) and solid Br₂ (space group Cmce).", "Magnetism: no moments survive from a start with parallel spins.", "Band gap (MS2): 6.05 eV, indirect, from a point near k = (0.54, 0, 0) to Γ. The least direct gap is 6.27 eV, at Γ. Here k is in the reciprocal axes of the conventional cell."]}, "run_times": {"this_calculation": ["VASP, MS2 single point (6 atoms, 32 k-points, spin-polarised, light settings): 41 s on 4 vCPUs (Intel Xeon).", "The learned potential PET-OMat, finite-difference Hessian to precondition DFT's relaxation, 2 runs (6 atoms): 9 to 14 s each on 4 vCPUs (AMD EPYC).", "VASP, MS2 relaxation, 2 runs (6 atoms): 1.9 min (128 k-points, 3 steps) and 1.9 min (32 k-points, 5 steps) on 4 vCPUs (Intel Xeon).", "VASP, MS2 single point with band energies (6 atoms, 72 k-points, bands at 88 k-points): 2.6 min on 4 vCPUs (Intel Xeon).", "Together these used 30 vCPU-minutes."]}}